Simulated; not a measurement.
{"formula": "Mn2Te3", "space_group": "P2_1/m", "property": "orbital make-up of the electronic states", "method": {"name": "r²SCAN, with Löwdin's projections of the states", "program": "our DFT code", "known_error": "In our tests on 61 crystals, our DFT code and VASP agreed within 0.05 eV on a centre and 1 point on a share nine times in ten, but another choice of orbitals often changes a share by 10 to 60% of itself, and typically moves a centre by 0.1 eV, or by 0.3 for an early metal's d and 0.7 for a metal's p."}, "notes": ["Our DFT code projects the states on free atoms' orbitals, made orthogonal by Löwdin's method, and our own script averages over energy, so counts and shares are approximate.", "A shell's centre is the mean energy of the middle 80% of its filled states, over all its element's atoms, and its marks are the means around their 10% and 90% points. Its count includes its share of the bonds, so a formally empty shell has one too.", "Energies are from the Fermi level, and states are counted down to −12 eV, or −17 for Te 5s and Te 5p. A shell may have gaps between its marks, so its centre is a mean and needn't be a level. Weight in a distant band can pull a mark far out, and the centre too.", "Densities of states are of both spins, and are converged to about 5%, except beside narrow peaks and in dips. Those at the Fermi level are averaged over about 0.1 eV, so beside a steep edge they take in its tail.", "The rest of the states lies in shells that aren't named, such as most elements' outer s, or in no orbital, as between the atoms. Most metals' empty p shells aren't projected on, so their neighbours' counts and shares take in part of that weight.", "These states are calculated without spin–orbit coupling, which would split Te 5p.", "The remaining notes are on the crystal's structure and ground state.", "r²SCAN can give a metal moments that are too large, or that the real one lacks, and can choose the wrong order.", "r²SCAN's large moments on Mn made several metals' volumes over 5% too large in our tests."], "caution": "The crystal's structure or ground state is in some doubt; see the notes after the results.", "values": {"filled_shells": {"Mn 3d": {"electrons_per_atom": 5.4, "centre_eV": -3.71, "lower_mark_eV": -4.7, "upper_mark_eV": -2.0}, "Te 5s": {"electrons_per_atom": 1.9, "centre_eV": -11.4, "lower_mark_eV": -12.2, "upper_mark_eV": -8.5}, "Te 5p": {"electrons_per_atom": 4.6, "centre_eV": -2.96, "lower_mark_eV": -5.1, "upper_mark_eV": -0.9}}, "states_at_the_fermi_level_per_eV_per_atom": 0.42, "mean_states_per_eV_per_atom_in_ranges_from_the_fermi_level": {"−1.5 to 0 eV": 0.45, "−0.3 to 0 eV": 0.37, "0 to 0.3 eV": 0.45, "0 to 1.5 eV": 0.64}, "shares_at_the_fermi_level_percent": {"Te 5p": 77, "Mn 3d": 16, "Te 5s": 1, "the rest": 6}, "states_at_the_fermi_level_per_eV_per_atom_of_its_element": {"Mn 3d": 0.17, "Te 5s": 0.007, "Te 5p": 0.53}}, "structure": {"cell": {"a": 7.048, "b": 4.053, "c": 9.617, "beta": 103.12}, "sites": [["Mn", "2e", 0.1399, 0.25, 0.157], ["Mn", "2e", 0.275, 0.25, 0.5125], ["Te", "2e", 0.5243, 0.25, 0.32], ["Te", "2e", 0.7635, 0.25, 1.0067], ["Te", "2e", 0.9613, 0.25, 0.6555]], "relaxed_in": "r²SCAN", "starting_structure": "a calculated one from the Alexandria database"}, "ground_state": {"method": "r²SCAN", "program": "our DFT code", "energy_above_hull_meV_per_atom": 38, "magnetic_order": "ferromagnetic"}, "notes_on_the_results": {"notes": ["Within 1.5 eV of the Fermi level the density of states, per eV and atom and averaged over about 0.1 eV, is highest (1.12) at the upper end of that range. Within 1.5 eV of the Fermi level it is lowest (0.35) at −0.20 eV.", "The remaining notes are on the crystal's structure and ground state.", "Another structure of this formula, one built by analogy with a form of Cr₂Te₃, in space group P-31c, lies 8 meV per atom below the crystal."]}, "run_times": {"this_property": ["Our DFT code, r²SCAN single point with density of states (10 atoms, 180 k-points, 1,120-point k-mesh for the density of states, spin-polarised): 85 s on 16 vCPUs (AMD EPYC)."]}}